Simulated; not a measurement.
{"formula": "KCe3Br8", "space_group": "C2/m", "property": "effective masses", "method": {"name": "r²SCAN+U without spin–orbit coupling or phonons, as the bare bands' conductivity masses, averaged over each edge's carriers at 300 K", "program": "The DFT code and BoltzTraP2 26.3.1"}, "notes": ["A carrier's mass is the harmonic mean over directions.", "The distance to the next band is the least at one k-point, among the states within 0.1 eV of the edge.", "A density-of-states mass is that of one band with both spins which would hold as many carriers.", "The moments are held in their order, which a real crystal may have lost at 300 K. Another order, even of nearly the same energy, can halve or double a heavy mass.", "Values are capped at 50 mₑ. A heavier mass is only rough, and the interpolation's noise can make it far too light.", "These masses can depend strongly on the U, and with the same U two codes differed by a quarter in one of our tests. Real carriers in such a crystal may hop as small polarons, which are left out.", "Coordinates of k are in the reciprocal axes of the conventional cell.", "The remaining notes are on the crystal's structure and ground state.", "An order of f orbitals can distort a crystal far more here than it really does.", "In our tests on UO₂, CeO₂ and CeF₃, the gap in r²SCAN+U was about 1 to 3 eV too narrow (against the measured gaps in Chen and Kaltsoyannis, J. Phys. Chem. C 126, 11426, 2022; Lukens et al., Chemical Science, 2023; and Itoh et al., Journal of Luminescence, 2009).", "r²SCAN+U can choose the wrong magnetic order, or give one to a crystal that really has none."], "caution": "Some of these results are doubtful; see the notes after them.", "values": {"electron_mass_mₑ": "over 50", "electron_masses_by_direction_mₑ": {"along a": "over 50", "along b": "over 50", "normal to the ab plane": "over 50"}, "electron_density_of_states_mass_mₑ": 12, "effective_density_of_conduction_states_at_300_K_per_cm3": 1e+21, "conduction_bottom_at": "Γ", "distance_to_the_next_conduction_band_of_its_spin_eV": 0.0, "distance_to_the_conduction_bottom_of_the_other_spin_eV": 0.47, "hole_mass_mₑ": 22, "hole_masses_by_direction_mₑ": {"along b": 8.0, "at 5° from c": "over 50", "at 5° from the normal to the bc plane": "over 50"}, "hole_density_of_states_mass_mₑ": 9.0, "effective_density_of_valence_states_at_300_K_per_cm3": 6.7e+20, "valence_top_at": "zone-boundary point k = (0.5, 0.5, 0)", "distance_to_the_next_valence_band_of_its_spin_eV": 0.0, "distance_to_the_valence_top_of_the_other_spin_eV": "over 3"}, "structure": {"cell": {"a": 15.135, "b": 8.132, "c": 16.955, "beta": 108.75}, "sites": [["K", "2a", 0, 0, 0], ["K", "2d", 0, 0.5, 0.5], ["Ce", "4i", 0.238, 0, 0.2572], ["Ce", "8j", 0.0032, 0.2203, 0.7478], ["Br", "4i", 0.1287, 0, 0.8743], ["Br", "4i", 0.1358, 0, 0.3808], ["Br", "4i", 0.3694, 0, 0.1527], ["Br", "4i", 0.3946, 0, 0.6417], ["Br", "8j", 0.1218, 0.2575, 0.1486], ["Br", "8j", 0.1313, 0.2441, 0.6441]], "relaxed_in": "r²SCAN+U (U = 1 eV on Ce)", "starting_structure": "a calculated one from the Alexandria database"}, "ground_state": {"method": "r²SCAN+U", "program": "dft", "energy_above_hull_meV_per_atom": 51, "magnetic_order": "ferromagnetic", "kind_of_order_is_decided_in_this_method": false}, "notes_on_the_results": {"notes": ["Electrons, whose edge lies at Γ: 86 mₑ along a, 210 along b and 560 normal to the ab plane, with a harmonic mean of 170. Their density-of-states mass, that of one band with both spins which would hold as many carriers as all their valleys do, is 11.7 mₑ. At the edge's own wavevector, the next band of its spin lies 0.01 eV higher. Among the states within 0.1 eV of the edge, that vertical distance falls to zero. The other spin's edge lies about 0.47 eV higher.", "Holes, whose edge lies at the zone-boundary point k = (0.5, 0.5, 0): 7.97 mₑ along b, 160 at 5° from c and 280 at 5° from the normal to the bc plane, with a harmonic mean of 22.2. Their density-of-states mass, that of one band with both spins which would hold as many carriers as all their valleys do, is 8.95 mₑ. At the edge's own wavevector, the next band of its spin lies 0.01 eV lower. Among the states within 0.1 eV of the edge, that vertical distance falls to zero. The other spin's edge lies about 3.55 eV lower.", "HSE06 puts the valence top near k = (1, 0.33, 0), so the holes' masses may differ from these.", "The gap of these bands, 0.47 eV, is well under HSE06's, 0.96, so their edges may be other states than the real ones, or have other shapes.", "The conduction band may be cerium's 4f, which r²SCAN misplaces.", "The remaining notes are on the crystal's structure and ground state.", "The crystal's relaxation began in space group R-3m with 12 atoms in the primitive cell, and didn't keep that symmetry.", "The magnetic order is undecided, since an order that lay near or below parallel spins in rougher runs has no final run on this structure."], "on_the_method": {"known_error": "We have no test on magnets or on bands as narrow as its electrons' and holes', whose masses depend strongly on the functional and the U, and whose real carriers often hop as small polarons."}}, "run_times": {"this_property": ["r²SCAN+U single point with band energies, 7 runs (24 atoms, 50 k-points, spin-polarised): from 6.1 min (bands at 21 k-points) to 14 min (bands at 160 k-points) on 16 vCPUs (Intel Xeon), summing to 77 min.", "BoltzTraP2, band interpolation and Boltzmann transport (24 atoms, 23 bands, 85 irreducible k-points): 3 s on 4 vCPUs (AMD EPYC).", "Together these used 21 vCPU-hours."]}}